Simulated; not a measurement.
{"formula": "V2IrGe", "space_group": "P2_1/m", "property": "altermagnetism and spin splitting", "method": {"name": "r²SCAN", "program": "dft", "known_error": "Its classing of a given order agreed with a second analysis for all 137 antiferromagnets in our tests, so it is as sure as the calculated order and structure."}, "notes": ["The values leave out spin–orbit coupling.", "The remaining notes are on the crystal's structure and ground state.", "r²SCAN can give a metal moments that are too large, or that the real one lacks, and can choose the wrong order."], "caution": "The crystal's structure or ground state is in some doubt; see the notes after the results.", "structure": {"cell": {"a": 5.249, "b": 4.325, "c": 5.33, "beta": 114.23}, "sites": [["V", "2e", 0.1265, 0.25, 0.3417], ["V", "2e", 0.6274, 0.25, 0.3566], ["Ir", "2e", 0.1724, 0.25, 0.8403], ["Ge", "2e", 0.6708, 0.25, 0.8528]], "relaxed_in": "r²SCAN", "starting_structure": "a calculated one from the Alexandria database"}, "values": {"is_altermagnet": false, "largest_spin_moment_within_a_sphere_μB": 1.12}, "ground_state": {"method": "r²SCAN", "program": "dft", "energy_above_hull_meV_per_atom": 117, "magnetic_order": "antiferromagnetic", "kind_of_order_is_decided_in_this_method": false}, "notes_on_the_results": {"notes": ["In the calculated order, spins are opposed in all of the V1–V2 pairs at 2.60 Å and in all at 2.65 Å. An element's sites are numbered as they come in the structure. The real crystal's pattern can be another.", "It isn't an altermagnet, since a translation takes one spin's atoms to the other's, which makes the two spins' bands the same at every k-point. None of the orders that were searched is one.", "The remaining notes are on the crystal's structure and ground state.", "The magnetic order is undecided, since the lowest states are too close to rank with confidence."]}}